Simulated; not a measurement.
{"formula": "Sr2Ga2Al3", "space_group": "C2/m", "property": "plasma frequency and Fermi velocity", "method": {"name": "r²SCAN", "program": "The DFT code and BoltzTraP2 26.3.1", "known_error": "In our tests on 28 metals, its plasma frequencies missed the measured ones by 13% in the median and were mostly too high, most of all in the magnets Fe and FeSn, at 1.7 and 2.6 times the measured."}, "notes": ["BoltzTraP2 interpolated the bands from 348 irreducible k-points. The sums over the Fermi surface are at 300 K, without spin–orbit coupling. The plasma frequency is Drude's, unscreened. All electrons are taken to have one mean free path λ, which isn't calculated. Correlations that make electrons heavier are left out."], "structure": {"cell": {"a": 12.134, "b": 4.231, "c": 7.048, "beta": 102.26}, "sites": [["Sr", "4i", 0.3297, 0, 0.2595], ["Ga", "4i", 0.3847, 0, 0.8034], ["Al", "2a", 0, 0, 0], ["Al", "4i", 0.0635, 0, 0.3751]], "relaxed_in": "r²SCAN", "starting_structure": "a calculated one from the Alexandria database"}, "values": {"plasma_frequency_eV": 3.7, "rms_fermi_velocity_1e5_m_per_s": 5.69, "resistivity_times_mean_free_path_1e-16_ohm_m2": 22.0, "lowest_plasma_frequency_eV": 2.93, "highest_plasma_frequency_eV": 4.26, "resistivity_times_mean_free_path_along_best_axis_1e-16_ohm_m2": 17.4, "resistivity_times_mean_free_path_along_worst_axis_1e-16_ohm_m2": 30.9}, "ground_state": {"method": "r²SCAN", "program": "dft", "energy_above_hull_meV_per_atom": 89, "magnetic_order": "none"}, "notes_on_the_results": {"notes": ["The plasma frequency is 4.26 eV along b, 3.78 at 8° from the normal to the ab plane and 2.93 at 8° from a, with a root mean square of 3.70. On their own k-mesh, these sums have 0.41 states per eV and atom at the Fermi level.", "The resistivity times λ is 17.4 × 10⁻¹⁶ Ω m² along b, 21.5 at 6° from the normal to the ab plane and 30.9 at 6° from a, with a harmonic mean of 22.0."]}, "run_times": {"this_property": ["r²SCAN single point with band energies, 3 runs (7 atoms, 288 k-points): from 6 s (bands at 121 k-points) to 12 s (bands at 320 k-points) on 16 vCPUs (AMD EPYC), summing to 26 s.", "BoltzTraP2, band interpolation and Boltzmann transport, 2 runs (7 atoms, 4 bands): 5 s (121 irreducible k-points) and 5 s (348 irreducible k-points) on 4 vCPUs (Intel Xeon).", "Together these used 7.6 vCPU-minutes."]}}